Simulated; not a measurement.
{"formula": "CaZnAl", "space_group": "R-3m", "property": "optical response and colour of a metal", "method": {"name": "r²SCAN", "program": "dft", "known_error": "In our tests on 21 metals, its reflectance near 633 nm missed the measured one by 4 percentage points in the median, but by 19 to 28 in copper, TiN and AuAl₂, and in an earlier test by 38 in VN."}, "notes": ["The spectrum is that of independent particles, without local fields or spin–orbit coupling. The free electrons' damping isn't calculated, but taken as 0.1 eV. The transitions between bands are smeared by 0.1 eV, and their lifetimes, which would smooth peaks and dips, are left out.", "A reflectance is a flat surface's at normal incidence, and the colour is that of its mirror reflection in daylight. They and ε are means over polarisations. The film is free-standing and has that mean ε, and the sunlight is AM1.5G. The sphere is far smaller than the wavelength, and a value for a range is a mean over photon energy.", "The lowest plasmon is taken as the first energy at which ε₁ rises through zero with an ε₂ under 2, or under 5 if that zero is sharp. The strongest peak of energy loss can lie far higher. Over 8 eV ε₁ often grazes zero, so the plasmon can be many eV wide, and another zero could have counted. Its energy hasn't been tested against measurement."], "values": {"unscreened_plasma_energy_of_free_electrons_eV": 3.8, "least_unscreened_plasma_energy_over_polarisations_eV": 3.34, "polarisation_of_plasmon_and_onset": "across c", "lowest_plasmon_eV": 12.58, "interband_onset_eV": null, "reflectance_percent": {"450 nm": 56, "550 nm": 65, "633 nm": 70, "650 nm": 71}, "permittivity_at_633_nm": {"ε1": -13, "ε2": 16}, "interband_ε2": {"0.5 eV": 89, "0.75 eV": 82, "1 eV": 56, "1.25 eV": 36, "1.5 eV": 26, "2 eV": 15, "3 eV": 9.3, "5 eV": 5.3}, "plasmonic_quality_−ε1/ε2_at_633_nm": 0.86, "colour_CIELAB": {"L*": 84, "a*": 1, "b*": 7, "C*": 7}, "sunlight_absorbed_by_an_opaque_piece_percent": 30, "daylight_through_a_10_nm_film_percent": 30, "width_of_hyperbolic_range_eV": 0.0, "absorption_of_a_small_sphere_in_water_um2_per_um3": {"400 to 700 nm": 21, "700 to 1350 nm": 3.5}, "mean_interband_ε2_from_800_to_2500_nm": 55}, "structure": {"cell": {"a": 5.616, "c": 40.146}, "sites": [["Ca", "6c", 0, 0, 0.2372], ["Ca", "6c", 0, 0, 0.3204], ["Ca", "6c", 0, 0, 0.4569], ["Zn", "18h", 0.1625, 0.8375, 0.6121], ["Al", "3a", 0, 0, 0], ["Al", "6c", 0, 0, 0.1074], ["Al", "9d", 0.5, 0, 0.5]], "relaxed_in": "r²SCAN", "starting_structure": "a calculated one from the Alexandria database"}, "ground_state": {"method": "r²SCAN", "program": "dft", "energy_above_hull_meV_per_atom": 2, "magnetic_order": "none"}, "notes_on_the_results": {"notes": ["The free electrons' plasma energy is 3.80 eV (4.0 across c and 3.3 along c). The plasmon is given for light polarised across c, where the crystal conducts best. With the transitions between bands, the lowest plasmon lies at 12.58 eV, where that polarisation's ε₁ rises through zero and ε₂, with the free electrons' part, is 0.26.", "For light polarised across c, the ε₂ of the transitions between bands is already over 1 at 0.3 eV, the lowest energy that is looked at, so no onset is given. A clear window, in which it stays under 1 just above the plasmon, is looked for only where the plasmon lies under 5 eV.", "At 633 nm, depending on the polarisation, it reflects 69% across c and 72% along c, a contrast of 3 points.", "The absorption of a small sphere of it in water has no strong, clear peak between 0.5 and 5 eV, but rises to 101 μm² per μm³ by 5 eV. The sphere's plasmon needs ε₁ near −3.5 and a small ε₂."]}, "run_times": {"this_property": ["r²SCAN single point with independent-particle optics (18 atoms, 200 k-points, 215 bands, k·p interpolation between the k-points): 62 s on 16 vCPUs (Intel Xeon)."]}}